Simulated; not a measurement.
{"formula": "BaAu2GeS4", "space_group": "I222", "property": "band gap", "method": {"name": "HSE06, without phonons or spin–orbit coupling, but for the values that name the coupling", "program": "dft", "known_error": "In our tests on 150 semiconductors to which it gave 1 to 4 eV, HSE06 missed the measured gap by 0.3 eV on average, and was up to about 1 eV too narrow in ionic ones."}, "notes": ["The change that spin–orbit coupling makes to the gap is from HSE06 made self-consistent with it.", "In our tests on 16 gaps under 4 eV, HSE06 with the coupling was 0.2 eV narrower than measured on average, and it can be 1 eV narrower in an ionic crystal.", "Coordinates of k are in the reciprocal axes of the conventional cell."], "values": {"band_gap_eV": 1.55, "gap_type": "indirect", "valence_top_at": "zone-boundary point k = (0, 0, 1)", "conduction_bottom_at": "Γ", "least_direct_gap_eV": 1.7, "least_direct_gap_at": "zone-boundary point k = (0, 0, 1)", "band_gap_with_spin_orbit_eV": 1.5, "least_direct_gap_with_spin_orbit_eV": 1.66}, "structure": {"cell": {"a": 6.365, "b": 7.697, "c": 8.048}, "sites": [["Ba", "2a", 0, 0, 0], ["Au", "4j", 0, 0.5, 0.1805], ["Ge", "2c", 0, 0, 0.5], ["S", "8k", 0.1976, 0.1696, 0.6636]], "relaxed_in": "r²SCAN+rVV10", "starting_structure": "a calculated one, made by putting other elements into a structure from the Materials Project or the Crystallography Open Database and relaxing it with the learned potential PET-OMat"}, "ground_state": {"method": "r²SCAN+rVV10", "program": "dft", "energy_above_hull_meV_per_atom": 16, "band_gap_eV": 1.0, "band_gap_with_spin_orbit_eV": 0.95, "magnetic_order": "none"}, "notes_on_the_results": {"notes": ["The remaining notes are on the crystal's structure and ground state.", "The crystal lies 16 meV per atom above another structure of this formula, one built by analogy with a form of BaAu₂SnS₄, in space group C222_1."]}, "run_times": {"this_property": ["HSE06 single point with band energies, 2 runs (8 atoms, bands at 1 k-point): 8 s (3×3×3 k-mesh) and 22 s (5×5×5 k-mesh) on 16 vCPUs (AMD EPYC).", "HSE06+SOC single point with band energies (8 atoms, 3×3×3 k-mesh, bands at 1 k-point): 48 s on 16 vCPUs (AMD EPYC).", "Together these used 21 vCPU-minutes."]}}